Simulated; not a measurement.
{"series": "Core levels after adsorption of the compounds MF3 on bare Mo(110)", "what_changes": "the central atom M", "about": "These values are gathered from the members' own records, and the series may have further members that aren't given here. A pair of members is compared in the methods that have both. The methods disagree on it if two put it in opposite orders, each by more than any stated margin, and it's otherwise too close to tell if one is within that margin. Signs are counted likewise. A percentage is null where the mean size is within the margin. Agreement between methods doesn't show that they're right.", "quantities": [{"quantity": "shift of the named atom's line from the free molecule's, in eV", "methods_and_checks": ["Plane-wave PAW DFT in VASP 6.6.1, as the difference of total energies with and without a core hole, corrected on a surface for the hole's periodic images. Each functional takes the same structure, which r²SCAN+rVV10 in our DFT code relaxed, mostly from a learned potential's proposal. Each element's binding energies are tied to one measured line, so the functionals' agreement on their size shows little, and it's their changes between members that test them. The runs have a frozen core, and on our test molecules r²SCAN's 2p shifts of Al, Si, P and S were on average 6 to 7% larger than all-electron PySCF's, by up to 0.6 eV, and some metals' were off by as large a share or more. A small shift whose initial- and final-state parts nearly cancel can be off by a larger one. A member with unlike atoms of an element gives the sort that its note names. Unless the quantity names an element, that atom can be of another element from one member to the next, as the one that binds comes first. Outside metals each face has its own zero, its vacuum level, so a change of binding energy between faces includes that of their potentials, and spectra wouldn't show it as it stands. Members can differ in their site and coverage, and their own records have the known errors."], "members": [{"member": "BF3", "note": "1s of B in BF3, bonded to 3 F, and to 3 Mo of the surface; counted from free BF3's B bonded to 3 F; its sort is unchecked against measurements", "r²SCAN": -5.6, "RPBE": -5.43, "PBEsol": -5.2}, {"member": "NF3", "note": "1s of N in NF3, bonded to 3 F, and to Mo of the surface; counted from free NF3's N bonded to 3 F; its sort is unchecked against measurements", "r²SCAN": -4.77, "RPBE": -4.98, "PBEsol": -4.76}], "agreement": {"margin": 0.1, "all methods": {"on_each_member's_sign": {"agree": 2, "disagree": 0}, "on_each_pair's_order": {"agree": 1, "disagree": 0}}, "RPBE against r²SCAN": {"on_each_member's_sign": {"agree": 2, "disagree": 0}, "on_each_pair's_order": {"agree": 1, "disagree": 0}, "mean_difference": -0.02, "mean_absolute_difference_as_percent_of_the_mean_size": 3.7, "mean_absolute_difference_in_changes_between_members_as_percent_of_their_mean_size": 45.8}, "PBEsol against r²SCAN": {"on_each_member's_sign": {"agree": 2, "disagree": 0}, "on_each_pair's_order": {"agree": 1, "disagree": 0}, "mean_difference": 0.205, "mean_absolute_difference_as_percent_of_the_mean_size": 4.0, "mean_absolute_difference_in_changes_between_members_as_percent_of_their_mean_size": 47.0}}}, {"quantity": "F 1s binding energy from the Fermi level, in eV", "methods_and_checks": ["Plane-wave PAW DFT in VASP 6.6.1, as the difference of total energies with and without a core hole, corrected on a surface for the hole's periodic images. Each functional takes the same structure, which r²SCAN+rVV10 in our DFT code relaxed, mostly from a learned potential's proposal. Each element's binding energies are tied to one measured line, so the functionals' agreement on their size shows little, and it's their changes between members that test them. The runs have a frozen core, and on our test molecules r²SCAN's 2p shifts of Al, Si, P and S were on average 6 to 7% larger than all-electron PySCF's, by up to 0.6 eV, and some metals' were off by as large a share or more. A small shift whose initial- and final-state parts nearly cancel can be off by a larger one. A member with unlike atoms of an element gives the sort that its note names. Unless the quantity names an element, that atom can be of another element from one member to the next, as the one that binds comes first. Outside metals each face has its own zero, its vacuum level, so a change of binding energy between faces includes that of their potentials, and spectra wouldn't show it as it stands. Members can differ in their site and coverage, and their own records have the known errors."], "members": [{"member": "BF3", "note": "1s of F in BF3, bonded to B, and to Mo of the surface; its sort is unchecked against measurements", "r²SCAN": 686.13, "RPBE": 686.04, "PBEsol": 686.1}, {"member": "NF3", "note": "1s of F in NF3, bonded to N; its sort is unchecked against measurements", "r²SCAN": 686.03, "RPBE": 685.93, "PBEsol": 685.99}], "agreement": {"margin": 0.1, "all methods": {"on_each_member's_sign": {"agree": 2, "disagree": 0}, "on_each_pair's_order": {"agree": 0, "disagree": 0, "too_close_to_tell": 1}}, "RPBE against r²SCAN": {"on_each_member's_sign": {"agree": 2, "disagree": 0}, "on_each_pair's_order": {"agree": 0, "disagree": 0, "too_close_to_tell": 1}, "mean_difference": -0.095, "mean_absolute_difference_as_percent_of_the_mean_size": 0.0, "mean_absolute_difference_in_changes_between_members_as_percent_of_their_mean_size": 10.0}, "PBEsol against r²SCAN": {"on_each_member's_sign": {"agree": 2, "disagree": 0}, "on_each_pair's_order": {"agree": 0, "disagree": 0, "too_close_to_tell": 1}, "mean_difference": -0.035, "mean_absolute_difference_as_percent_of_the_mean_size": 0.0, "mean_absolute_difference_in_changes_between_members_as_percent_of_their_mean_size": 10.0}}}, {"quantity": "shift from the substrate's own line, of a surface atom that the species has changed, in eV", "methods_and_checks": ["Plane-wave PAW DFT in VASP 6.6.1, as the difference of total energies with and without a core hole, corrected on a surface for the hole's periodic images. Each functional takes the same structure, which r²SCAN+rVV10 in our DFT code relaxed, mostly from a learned potential's proposal. Each element's binding energies are tied to one measured line, so the functionals' agreement on their size shows little, and it's their changes between members that test them. The runs have a frozen core, and on our test molecules r²SCAN's 2p shifts of Al, Si, P and S were on average 6 to 7% larger than all-electron PySCF's, by up to 0.6 eV, and some metals' were off by as large a share or more. A small shift whose initial- and final-state parts nearly cancel can be off by a larger one. A member with unlike atoms of an element gives the sort that its note names. Unless the quantity names an element, that atom can be of another element from one member to the next, as the one that binds comes first. Outside metals each face has its own zero, its vacuum level, so a change of binding energy between faces includes that of their potentials, and spectra wouldn't show it as it stands. Members can differ in their site and coverage, and their own records have the known errors."], "members": [{"member": "BF3", "note": "3d5/2 of surface Mo bonded to 10 Mo, and to F and B of the species; its sort is unchecked against measurements", "r²SCAN": -0.02, "RPBE": -0.04, "PBEsol": -0.04}, {"member": "NF3", "note": "3d5/2 of surface Mo bonded to 10 Mo, and to N of the species; its sort is unchecked against measurements", "r²SCAN": -0.21, "RPBE": -0.22, "PBEsol": -0.21}], "agreement": {"margin": 0.1, "all methods": {"on_each_member's_sign": {"agree": 1, "disagree": 0, "too_close_to_tell": 1}, "on_each_pair's_order": {"agree": 1, "disagree": 0}}, "RPBE against r²SCAN": {"on_each_member's_sign": {"agree": 1, "disagree": 0, "too_close_to_tell": 1}, "on_each_pair's_order": {"agree": 1, "disagree": 0}, "mean_difference": -0.015, "mean_absolute_difference_as_percent_of_the_mean_size": 13.0, "mean_absolute_difference_in_changes_between_members_as_percent_of_their_mean_size": 5.3}, "PBEsol against r²SCAN": {"on_each_member's_sign": {"agree": 1, "disagree": 0, "too_close_to_tell": 1}, "on_each_pair's_order": {"agree": 1, "disagree": 0}, "mean_difference": -0.01, "mean_absolute_difference_as_percent_of_the_mean_size": 8.7, "mean_absolute_difference_in_changes_between_members_as_percent_of_their_mean_size": 10.5}}}]}